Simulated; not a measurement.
{"formula": "CsK5I6", "space_group": "C2/m", "property": "electric field gradients and quadrupole couplings", "method": {"name": "r²SCAN+rVV10", "program": "dft", "known_error": "In our tests on 74 crystals, 83 quadrupole couplings of various elements lay typically 10% from the measured ones, and within 25% four times in five, though small ones can be far off."}, "notes": ["The gradients are for atoms at rest. Vzz is the tensor's principal value of largest size. A coupling is the size of eQVzz/h, for the isotope's tabulated quadrupole moment Q (Stone, IAEA, INDC(NDS)-0833, 2021). A site's number counts its element's sites in the structure's order.", "Spin–orbit coupling is left out, which can move the gradients at and beside I. In our tests it moved some heavy elements' by next to nothing, and Bi's in Bi₂Se₃ by over half.", "The remaining notes are on the crystal's structure and ground state.", "The gap of a halide in r²SCAN+rVV10 is typically 25 to 35% too narrow, by our tests.", "With spin–orbit coupling a gap in r²SCAN+rVV10 is usually too narrow, so it needn't be nearer the real one than the gap without."], "structure": {"cell": {"a": 8.737, "b": 15.12, "c": 8.725, "beta": 109.57}, "sites": [["Cs", "2a", 0, 0, 0], ["K", "2d", 0, 0.5, 0.5], ["K", "4g", 0, 0.332, 0], ["K", "4h", 0, 0.1619, 0.5], ["I", "4i", 0.2633, 0, 0.7426], ["I", "8j", 0.2385, 0.3255, 0.7406]], "relaxed_in": "r²SCAN+rVV10", "starting_structure": "a calculated one from the Alexandria database"}, "values": {"sites": {"Cs": {"Vzz_1e21_V_per_m2": 0.51, "asymmetry": 0.08, "isotope": "133Cs", "quadrupole_coupling_size_MHz": 0.042, "highest_NQR_line_MHz": 0.009}, "K1": {"Vzz_1e21_V_per_m2": -0.75, "asymmetry": 0.78, "isotope": "39K", "quadrupole_coupling_size_MHz": 1.1, "highest_NQR_line_MHz": 0.603}, "K2": {"Vzz_1e21_V_per_m2": -0.26, "asymmetry": 0.12, "isotope": "39K", "quadrupole_coupling_size_MHz": 0.374, "highest_NQR_line_MHz": 0.187}, "K3": {"Vzz_1e21_V_per_m2": 0.47, "asymmetry": 0.24, "isotope": "39K", "quadrupole_coupling_size_MHz": 0.688, "highest_NQR_line_MHz": 0.347}, "I1": {"Vzz_1e21_V_per_m2": -2.84, "asymmetry": 0.79, "Vzz_axis": "along its bonds to Cs and K", "isotope": "127I", "quadrupole_coupling_size_MHz": 47.2, "highest_NQR_line_MHz": 12.9}, "I2": {"Vzz_1e21_V_per_m2": -2.8, "asymmetry": 0.47, "Vzz_axis": "along its bonds to Cs and K", "isotope": "127I", "quadrupole_coupling_size_MHz": 46.6, "highest_NQR_line_MHz": 13.4}}}, "ground_state": {"method": "r²SCAN+rVV10", "program": "dft", "energy_above_hull_meV_per_atom": 16, "magnetic_order": "none"}, "notes_on_the_results": {"notes": ["By Löwdin's projections, I1's p orbital along the axis of Vzz holds 1.87 electrons, and the two across it 1.90 each on average; I2's p orbital along the axis of Vzz holds 1.87 electrons, and the two across it 1.90 each on average. These counts move charge from anions to cations, so they compare only between sites with like neighbours, and to about 0.03 electron. In our tests an imbalance of under 0.2 electron followed the gradient poorly."]}, "run_times": {"this_property": ["r²SCAN+rVV10 single point with electric field gradients (12 atoms, 80 k-points): 25 s on 16 vCPUs (Intel Xeon).", "r²SCAN+rVV10 single point (12 atoms, 80 k-points): 29 s on 16 vCPUs (Intel Xeon).", "Together these used 14 vCPU-minutes."]}}